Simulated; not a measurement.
{"formula": "RbBiSeS", "space_group": "R3m", "property": "Bader charges", "method": {"name": "r²SCAN+rVV10, with Bader's analysis of the density", "program": "our DFT code", "known_error": "In our tests on over 100 crystals, our DFT code's and VASP's mean charges of an element differed by 0.01 e in the median, and by about 0.3 e at most, in perchlorates, where our DFT code's match a calculation with all the electrons."}, "notes": ["A Bader charge is not an oxidation state: in a salt it's usually smaller, and in an alloy it also counts how the atoms share the space.", "Our own script averages the atoms' charges, and gives any maximum of the density on a bond between two like atoms of a non-metal or metalloid to those atoms.", "The values leave out spin–orbit coupling.", "The remaining notes are on the crystal's structure and ground state.", "Without spin–orbit coupling, the gap in r²SCAN+rVV10 of a compound of Pb, Bi or Po can be far wider than the real one, as it is in PbTe and Bi₂Te₃.", "With spin–orbit coupling a gap in r²SCAN+rVV10 is usually too narrow, so it needn't be nearer the real one than the gap without."], "structure": {"cell": {"a": 4.206, "c": 23.455}, "sites": [["Rb", "3a", 0, 0, 0], ["Bi", "3a", 0, 0, 0.4933], ["Se", "3a", 0, 0, 0.2311], ["S", "3a", 0, 0, 0.7614]], "relaxed_in": "r²SCAN+rVV10", "starting_structure": "a calculated one from the Open Quantum Materials Database"}, "values": {"mean_charges_e": {"Rb": 0.79, "Bi": 1.29, "Se": -0.98, "S": -1.09}, "mean_basin_volumes_Å3": {"Rb": 28.0, "Bi": 23.2, "Se": 36.2, "S": 32.4}}, "ground_state": {"method": "r²SCAN+rVV10", "program": "our DFT code", "energy_above_hull_meV_per_atom": 3, "magnetic_order": "none"}, "run_times": {"this_property": ["Our DFT code, r²SCAN+rVV10 single point with Bader charges (4 atoms, 392 k-points): 11 s on 4 vCPUs (Intel Xeon)."]}}